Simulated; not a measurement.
{"formula": "ScOF", "space_group": "Fddd", "property": "orbital make-up of the electronic states", "method": {"name": "r²SCAN, with Löwdin's projections of the states", "program": "our DFT code", "known_error": "In our tests on 61 crystals, our DFT code and VASP agreed within 0.05 eV on a centre and 1 point on a share nine times in ten, but another choice of orbitals often changes a share by 10 to 60% of itself, and typically moves a centre by 0.1 eV, or by 0.3 for an early metal's d and 0.7 for a metal's p."}, "notes": ["Our DFT code projects the states on free atoms' orbitals, made orthogonal by Löwdin's method, and our own script averages over energy, so counts and shares are approximate.", "A shell's centre is the mean energy of the middle 80% of its filled states, over all its element's atoms, and its marks are the means around their 10% and 90% points. Its count includes its share of the bonds, so a formally empty shell has one too.", "What a shell has below the lowest energy that is counted, as in the 2s bands of N, O and F, is left out, so its count can be short.", "Energies are from the valence-band top, and states are counted down to −12 eV. A shell may have gaps between its marks, so its centre is a mean and needn't be a level. Weight in a distant band can pull a mark far out, and the centre too.", "The shares of the highest filled and the lowest empty state are means over any states that are degenerate with them. Those within 0.3 eV can differ, since a flatter band nearby can outweigh that state.", "The rest of the states lies in shells that aren't named, such as most elements' outer s, or in no orbital, as between the atoms. Most metals' empty p shells aren't projected on, so their neighbours' counts and shares take in part of that weight.", "The d shell of Sc is wide enough to take in part of the neighbours' states, so its weight in the filled states can be too high.", "The remaining notes are on the crystal's structure and ground state.", "The gap in r²SCAN is typically 20 to 30% too narrow, by our tests."], "caution": "The crystal's structure or ground state is in some doubt; see the notes after the results.", "values": {"filled_shells": {"Sc 3d": {"electrons_per_atom": 1.1, "centre_eV": -2.45, "lower_mark_eV": -4.1, "upper_mark_eV": -0.6}, "O 2p": {"electrons_per_atom": 5.0, "centre_eV": -1.34, "lower_mark_eV": -3.1, "upper_mark_eV": -0.3}, "F 2p": {"electrons_per_atom": 5.6, "centre_eV": -3.21, "lower_mark_eV": -4.1, "upper_mark_eV": -1.6}}, "shares_within_0.3_eV_of_the_valence_band_top_percent": {"O 2p": 85, "Sc 3d": 7, "F 2p": 6, "the rest": 2}, "shares_within_0.3_eV_of_the_conduction_band_bottom_percent": {"Sc 3d": 93, "O 2p": 3, "F 2p": 1, "the rest": 2}, "shares_of_the_highest_filled_state_percent": {"O 2p": 89, "Sc 3d": 6, "F 2p": 3, "the rest": 2}, "shares_of_the_lowest_empty_state_percent": {"Sc 3d": 94, "O 2p": 3, "F 2p": 1, "the rest": 2}}, "structure": {"origin_choice": 2, "cell": {"a": 6.963, "b": 8.041, "c": 9.947}, "sites": [["Sc", "16f", 0.125, 0.4249, 0.125], ["O", "16g", 0.125, 0.125, 0.4907], ["F", "16c", 0, 0, 0]], "relaxed_in": "r²SCAN", "starting_structure": "a calculated one from the Open Quantum Materials Database"}, "ground_state": {"method": "r²SCAN", "program": "our DFT code", "energy_above_hull_meV_per_atom": 35, "magnetic_order": "none"}, "notes_on_the_results": {"notes": ["The remaining notes are on the crystal's structure and ground state.", "The crystal lies 35 meV per atom above another structure of this formula, one from the Materials Project in space group P2_1/c."]}, "run_times": {"this_property": ["Our DFT code, r²SCAN single point with density of states (12 atoms, 6×6×6 k-mesh, 12×12×12 k-mesh for the density of states): 13 s on 16 vCPUs (AMD EPYC)."]}}